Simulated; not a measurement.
{"film": "Mo5Si3", "face": "Mo₅Si₃(110)", "precursor": "Mo(PF3)6", "co_reactants": ["SiH3N(CH3)2"], "about": "A calculated cycle of thermal atomic layer deposition (ALD), in growth on one face of the film itself, so it says nothing of nucleation on another material. Its values are calculated, and use a measurement only where they say so. The precursor and the process may never have been tried, and volatility wasn't calculated. * marks an adsorbed species, (g) a gas and (s) a solid. Formulas show which atoms are joined, and no multiple bonds.", "caveat": "In rev-vdW-DF2's tests of this slab with Cl, CO and an adatom, a finer k-mesh than the energies' moved an energy of adsorption by up to 0.01 eV (0.7%), a wider cell (where the site was the same) by 0.010 eV (0.5%), and more held layers by 0.11 eV (5.8%), where the percentages are of those energies' mean size.", "conditions": "Mo(PF3)6 at 10 Pa for 2 s, then SiH3N(CH3)2 at 100 Pa for 10 s, each followed by 5 s in vacuum.", "method": {"slab": "The slab was cut from the crystal at rev-vdW-DF2's lattice (a = 9.661, c = 4.905 Å), and is 6.8 Å thick, with its lowest 39% of atoms held and Si outermost. In rev-vdW-DF2 it had the lowest surface energy of 18 endings of 3 low-index faces that aren't polar, each in its smallest cell, at chemical potentials midway between those of the film's equilibria with its two neighbouring solids.", "dft": "Plane-wave PAW DFT in our DFT code. Each adsorbed fragment and each step was calculated alone on a slab about 11 to 14 Å wide. Learned potentials proposed poses and paths, and rev-vdW-DF2 gave the structures and the adsorbates' harmonic vibrations. r²SCAN+rVV10, optB88-vdW and RPBE are single points on those. optB88-vdW is close kin to rev-vdW-DF2, so their agreement shows little. RPBE has no dispersion, and can leave a molecule unbound on those structures, which acts as a false barrier to its landing, so its kinetics means little for bulky precursors.", "network": "The steps were listed by rule: the loss of each ligand, the scissions of small fragments, chosen transfers of H and of ligands, and the ways to volatile products. A step outside that list may be faster. A metal complex or silane that any of our cycles doses is taken only in the pose in which it lands, even where a step makes it on the face. Some have a form that is lower by 0.2 to about 2 eV, so such a step can be far too slow. A larger ligand breaks down only by the one or two routes that a rough search with the learned potential PET-MAD found easiest, and takes H in one order. That choice matters: for one Ru precursor, adding other cycles' carbon fragments cut the growth 7 to 600 times, and the precursor's own deposition thousands of times.", "rates": "Harmonic transition-state theory, on the adsorbates' own modes less a saddle's lowest, with those under 50 cm⁻¹ raised to that, and ideal gases with their full entropy. There's no tunnelling, and equivalent paths count once. Diffusion and a molecule's landing in its adsorbed state are assumed to have no barrier. An atom joins or leaves a solid, with no barrier, as a bare adatom. On a flat face a lone one usually lies well above the solid, so the last ligand may leave more easily at a real step or island. A metal atom can also do so with one of the face's O, as at a kink, and in a further run with one halogen. Either can give etching, which may or may not be real. Where DFT's layers of a compound film's own elements, or of Al or Zn, gather into islands, atoms also pass straight between those and the solids, which can speed etching as well as growth, though a step's values are a lone adatom's. Other atoms first have to leave theirs.", "simulation": "Our own mean-field rate equations, with 15 sites a nm² and nothing fitted to measurements, ran from the clean face for up to 100 cycles. Residues can go on building up for thousands, so even a growth that isn't marked as still changing may later fall, or stop. By-products never return, one with a metal, Si or B but no C or H leaves no faster than its vapour pressure in that functional allows (where it isn't also a reactant, and the calculated solids and 100 Pa of O2 can make it up; RPBE's is often many powers of ten above the others', and can give false etching), and the face keeps its structure. In a cycle, residues stay on top and block the face, and a solid that their chemical potentials favour is only noted. The precursor was also run by itself, on the steps that all its cycles on this face share, and once more with its metal's carbides, nitrides, oxides and phosphides free to grow and one atomic layer of the film within reach. Any carbon of its own can also become graphite, with no barrier, in a third such run, and in no other. In those three its own O, and its N except on a nitride, are crowded as its other fragments are. No other solid has a surface of its own, so the model can miss the growth of an oxide that ends a real window. The cycles ended sooner only where they repeated exactly, or were very slow to integrate. Any others are marked as still changing if their deposit varied by over 5% plus 0.005 atoms a nm² in the last 30, unless they swing. A swing's mean can depend on the time steps. The metal and each calculated compound of the film's two elements can grow, with no barrier to nucleation or to mixing, though a bare metal atom reaches a compound only through its pure solid, and one atomic layer of the earlier film can react in each cycle, or in the whole of a reactant's run by itself. Many windows rest on that depth. Si or B that nothing takes up stays adsorbed, so its dose limits itself by assumption. Bare foreign adatoms that are under 1e-20 a site name no solid, unless the face also holds islands of them, or bare carbon chains.", "crowding": "A fragment's binding weakens as in DFT's layers of it, or of one with the same two or more atoms other than H, and steeply beyond the densest, which a small cell can make too sharp for a large ligand. Any other, and NH3, is raised by the layer's spreading pressure times its van der Waals footprint, and if it's volatile by at most its binding. Any attraction in DFT's layers is left out, unless single atoms gather into islands. A gas with a calculated vapour pressure counts as volatile above 1e-4 Pa, a sharp switch that can itself start or stop the growth. Only this cycle's own layers lend their curves, so another cycle on this face may crowd the same fragment differently. A molecule that may lie on top of the layer takes almost no room, so one that evaporates slowly can pile up past a layer. A metal complex's saddle is raised as its reactants are, and any other by the mean of its two sides. There are no hydrogen bonds between unlike species, so NH3 and H2O are hindered too much. In 5678 of our rev-vdW-DF2 calculations of a fragment or a saddle in a layer of another, made after this rule was chosen, the mean rise was 0.52 eV, and 0.80 eV by this rule, whose mean error was 0.50 eV (77% of the rises' mean size). 40% of those layers were of O, CO, Cl or F, and 75% on pure metals. A full layer can jam, since a step's products need their whole size in it, which can give a false lack of growth. Growth can be very sensitive to those sizes: making one residue 7% smaller cut one cycle's a hundredfold, and giving fragments that differ only in H their own sizes, in place of one, moved some onsets by over 200 K, in several functionals alike. The model also assumes that H crowds only H, that bare metal atoms crowd only each other, that a co-reactant's own O, N, halogen, Si, B, Al or Zn species crowd only each other (but for O beside a halide or oxide precursor), and that all the rest crowd each other. In DFT's layers those groups do crowd each other. The assumption stands in for a real layer's defects and for reactions on top of it, so the groups' amounts can add up to more than a real face holds. One further run has a single group. Where a layer was calculated in two cells, and its lone fragment binds more strongly in the wider one than in the narrower, that gain is left out, as is any smaller repulsion."}, "checks_against_measurements": ["This model missed our pass mark against published processes (70% of each outcome right, and temperatures within 50 K, better than guessing their median and 75% in order). So did an earlier version, whose cases guided its changes. It ran at its own doses, on flat faces, and is fitted to no case, but wasn't built blind to any. Growth counted, self-limited or not, at any temperature that the paper tried, unless one foreign solid stayed favoured. The figures are rev-vdW-DF2's. Its new cases are too few for a pass. Of 6 processes that grew the metal, it grew it in 3, but all of those are just old cases with one more dose. In 6 that grew an oxide or a nitride, it grew no metal, but nothing else either. For 7 precursors, its temperatures of decomposition were a mean 219 K from the published ones (42% of the absolute temperature; +162 K with its sign), or 120 K (23%; +40 K) if their carbon can become graphite, against 85 K for guessing their median. Many of the published ones are only upper bounds, and one is disputed. On the old cases, which are no test of the changes, it grew the metal in 19 of the 24 that did (RPBE in 4, and rev-vdW-DF2 in 2 if every adsorbate crowds every other), and wrongly in 3 of the 11 that didn't. It was off by 78 K (16%; +58 K) in 18 lowest reported temperatures of growth, against 47 K for guessing, and by 267 K (50%; +255 K) in 8 of decomposition, or 126 K (24%; +37 K) with graphite, against 86 K. Temperatures outside 50 to 650 °C count as those ends, and without graphite 9 of the 15 precursors didn't decompose below 650 °C. Most of the processes that grew the metal burn the ligands of Ru, Rh or Ir, and none confirms the model's growth from a chloride, or of a silicide or an aluminide.", "The model also missed our pass mark on published processes for Co, Cu, Ni, Pt, W and four nitrides, with no silicide or aluminide among them. They were listed beforehand, but the model was then changed after runs on closely related cycles, and a few weren't calculated. In rev-vdW-DF2 it grew the metal in 13 of 15 that did (7 if every adsorbate crowds every other, and 4 in RPBE), though two of those were only a Cu precursor's own decomposition. The count stayed at 13 until more of nitrogen's steps were added, which made it 14, but that came after these results had been seen, so the gain is no test. It grew the metal in just 2 of 12 more that had been set aside as poorer tests. It grew a conducting nitride in 2 of 10 that did, and only from 450 °C. Of 28 that gave an oxide, another nitride or nothing, it wrongly grew the conductor in 11 (4 with that crowding), and nothing in 14. With O₂ or O₃ as the only co-reactant, all 12 processes of Co, Cu, Ni and W really gave oxides, but it gave the metal in 7. It was off by a mean 122 K (23% of the absolute temperature; +89 K with its sign) in 11 lowest reported temperatures of growth, most of all on the nitrides, against 79 K for guessing their median. In 11 temperatures of decomposition, many only bounds and none on Cu or Ni, it was off by 264 K (51%; +264 K), or 135 K (26%; +84 K) with graphite, against 66 K. Those figures count as 650 °C the 2 that didn't grow below that, and the 7 that didn't decompose (1 with graphite).", "Against the tabulated enthalpies of 26 whole reactions of 12 precursors (halides, carbonyls and RuO₄), for each molecule of precursor, the mean absolute error was 1.57 eV (47% of the mean size) in rev-vdW-DF2, 1.59 (47%) in r²SCAN+rVV10, 1.94 (57%) in optB88-vdW and 1.76 (52%) in RPBE. Every one was too far uphill in every method, so the methods' spread doesn't show this error. VASP repeated three of them in all but RPBE, and was a further 0.05 to 0.36 eV uphill (2% to 13% of the error). In rev-vdW-DF2, 93 differences between them of over 0.3 eV (5.1 on average) were 15% off, and 95% had the right sign. So rev-vdW-DF2 missed our pass mark (0.5 eV and 15%). For 3 that burn two precursors' ligands, the mean absolute error was 5.53 eV (8.9% of the mean size) in rev-vdW-DF2, 4.46 (7.1%) in r²SCAN+rVV10, 5.67 (9.1%) in optB88-vdW and 4.88 (7.8%) in RPBE. So rev-vdW-DF2 missed our pass mark (the same).", "Against 15 barriers of small molecules on Ru, Rh, Ir and NiAl, derived from measurements (three are those of functionals that match molecular beams, one of them RPBE), the mean absolute error was 0.41 eV (46% of the mean size) in rev-vdW-DF2, 0.50 (55%) in r²SCAN+rVV10, 0.35 (39%) in optB88-vdW and 0.16 (18%) in RPBE. On average rev-vdW-DF2 put the 7 from the gas 0.56 eV (77%) too low, the 5 splittings on the surface 0.29 eV (31%) too low and the 3 recombinations 0.28 eV (22%) too high. In rev-vdW-DF2, 29 differences between them of over 0.2 eV (0.87 on average) were 58% off, and 86% had the right sign. So rev-vdW-DF2 missed our pass mark (0.2 eV and 25%, with differences under 50% off and 85% right in sign). RPBE met it. Trends between faces are barely tested. No measured case had a halogen, a precursor or a large ligand, or was on Mo or a silicide.", "Against 9 binding energies of H, O and small molecules on Ru, Rh and Ir, derived from measurements, the mean absolute error was 0.33 eV (29% of the mean size) in rev-vdW-DF2, 0.49 (43%) in r²SCAN+rVV10, 0.33 (29%) in optB88-vdW and 0.29 (25%) in RPBE. In rev-vdW-DF2, all of them were too strong. RPBE's error is mostly that of NH₃ and two alkanes, which it binds too weakly or not at all. In rev-vdW-DF2, 7 differences between them of over 0.2 eV (0.61 on average) were 25% off, and 100% had the right sign. So rev-vdW-DF2 missed our pass mark (0.2 eV and 25%, with differences under 50% off and 85% right in sign). Trends between faces are barely tested. No measured case had a halogen, a precursor or a large ligand, or was on Mo or a compound."], "this_network": {"fragments": 80, "steps": {"with a saddle": 111, "with no saddle on their lowest proposed path": 2, "with an estimated top": 2, "dropped, since a fragment of theirs falls apart by itself": 1, "left out for want of a value": 1}, "layers": 19, "left_out": ["Mo(PF3)3* → Mo(PF3)2* + PF3*"]}, "how_steps_are_given": "Each functional's list is the reaction energy and the barrier (electronic, in eV), and log10 of the rate constant per second at 200, 300 and 400 °C. All are for the bare face, and count from reactants that lie apart, so crowding changes them. A rate is the constant times each reactant's coverage, and a landing's is for one site at its dose's pressure. The bonds and the prefactor are rev-vdW-DF2's, and the prefactor goes with the electronic barrier at 300 °C. The lists of fastest steps rank only scissions, chosen transfers and desorption, and not additions or most other reverse steps, which may be faster.", "cycle": {"no_result": "The steps that have a value don't close into a cycle that gives only the film and gases."}, "competing_reactions": {"fastest_steps_of_each_reactant_and_ligand": {"Mo(PF3)6*": [{"step": "Mo(PF3)6* → Mo(PF3)6(g)", "rev-vdW-DF2": [0.48, 0.48, 13.0, 13.1, 13.1], "r²SCAN+rVV10": [0.59, 0.59, 12.0, 12.9, 13.1], "optB88-vdW": [0.69, 0.69, 11.0, 12.0, 12.8], "RPBE": [-0.26, 0.0, 13.0, 13.1, 13.1], "log10_prefactor": 17.3}, {"step": "Mo(PF3)6* → Mo(PF3)5* + PF3*", "rev-vdW-DF2": [-0.85, 1.34, -0.8, 1.7, 3.4], "r²SCAN+rVV10": [-1.07, 1.42, -1.6, 1.0, 2.9], "optB88-vdW": [-0.8, 1.23, 0.4, 2.7, 4.3], "RPBE": [0.47, 1.61, -3.6, -0.6, 1.4], "bonds_at_the_saddle": "Mo–P 3.77 Å", "log10_prefactor": 13.5}], "SiH3N(CH3)2*": [{"step": "SiH3N(CH3)2* → SiH2N(CH3)2* + H*", "note": "Its lowest proposed path had no saddle. Any further barrier is the height of a pose on that path over the lowest one.", "rev-vdW-DF2": [-0.7, 0.0, 13.0, 13.1, 13.1], "r²SCAN+rVV10": [-0.7, 0.0, 13.0, 13.0, 13.1], "optB88-vdW": [-0.73, 0.0, 13.0, 13.1, 13.1], "RPBE": [-0.73, 0.0, 13.0, 13.1, 13.1], "log10_prefactor": 13.1}, {"step": "SiH3N(CH3)2* → N(CH3)2* + SiH3*", "note": "In DFT further bonds parted beyond its top.", "rev-vdW-DF2": [-0.88, 0.52, 6.0, 7.0, 7.7], "r²SCAN+rVV10": [-0.83, 0.58, 5.3, 6.4, 7.2], "optB88-vdW": [-0.94, 0.49, 6.3, 7.2, 7.9], "RPBE": [-0.58, 0.64, 4.7, 5.9, 6.7], "bonds_at_the_saddle": "N–Si 2.43 Å", "log10_prefactor": 11.5}, {"step": "SiH3N(CH3)2* → SiH3N(CH3)2(g)", "rev-vdW-DF2": [1.5, 1.5, 1.9, 4.6, 6.5], "r²SCAN+rVV10": [1.64, 1.64, 0.4, 3.3, 5.4], "optB88-vdW": [1.41, 1.41, 2.9, 5.4, 7.1], "RPBE": [0.54, 0.54, 12.2, 13.0, 13.1], "log10_prefactor": 17.8}], "PF3*": [{"step": "PF3* → PF3(g)", "rev-vdW-DF2": [1.23, 1.23, 4.4, 6.5, 7.9], "r²SCAN+rVV10": [1.5, 1.5, 1.5, 4.1, 5.9], "optB88-vdW": [1.23, 1.23, 4.4, 6.4, 7.9], "RPBE": [0.61, 0.61, 11.0, 12.0, 12.6], "log10_prefactor": 17.3}, {"step": "PF3* → PF2* + F*", "rev-vdW-DF2": [-1.05, 0.84, 3.8, 5.3, 6.4], "r²SCAN+rVV10": [-1.02, 0.93, 2.8, 4.5, 5.7], "optB88-vdW": [-1.05, 0.88, 3.4, 5.0, 6.1], "RPBE": [-1.06, 0.87, 3.5, 5.0, 6.2], "bonds_at_the_saddle": "P–F 1.93 Å", "log10_prefactor": 12.7}]}, "by_thermodynamics": {"about": "Each reactant's most favourable overall reaction by itself or with the film, whatever its rate, among the calculated solids and this network's gases, by rev-vdW-DF2's free energy at 300 °C.", "Mo(PF3)6": {"reaction": "17/8 Mo5Si3(s) + Mo(PF3)6(g) → 15/8 Mo3Si(s) + 6 MoP(s) + 9/2 SiF4(g)", "electronic energy, and free energy at 200, 300 and 400 °C with each gas at 1 bar, in eV": {"rev-vdW-DF2": [-16.1, -18.45, -18.89, -19.32], "r²SCAN+rVV10": [-16.38, -18.72, -19.16, -19.6], "optB88-vdW": [-16.5, -18.85, -19.29, -19.72], "RPBE": [-15.41, -17.76, -18.2, -18.63]}, "agreement": "The functionals agree on the sign at 300 °C, where they differ by up to 1.09 eV, or 6% of its mean size."}, "SiH3N(CH3)2": {"reaction": "0.6071 Mo5Si3(s) + SiH3N(CH3)2(g) → 1.036 MoSi2(s) + 1/4 Si3N4(s) + 2 MoC(s) + 9/2 H2(g)", "electronic energy, and free energy at 200, 300 and 400 °C with each gas at 1 bar, in eV": {"rev-vdW-DF2": [-1.51, -3.78, -4.09, -4.43], "r²SCAN+rVV10": [-1.34, -3.61, -3.93, -4.26], "optB88-vdW": [-1.42, -3.69, -4.01, -4.34], "RPBE": [-0.29, -2.55, -2.87, -3.2]}, "agreement": "The functionals agree on the sign at 300 °C, where they differ by up to 1.22 eV, or 33% of its mean size."}}, "decomposition_in_the_gas": {"method": "Single points in Gaussian bases in our DFT code, on PBE0-D3(BJ) structures, for the single steps that a search with the learned potential OrbMol-v2 found likeliest. Saddles have transition-state theory's rates, and bonds that break without one a ceiling, from rejoining at every collision. The rates are for 10 Pa of the vapour in 100 Pa of N2, and are forward ones alone, so less is lost where the products rejoin. Surfaces, chains and routes of several steps aren't counted, and can be far faster. Against 5 measured rates of silanes' and aluminium alkyls' eliminations at high pressure, the rates were off by a mean factor of 18.1 in ωB97M-V, 19.8 in PBE0-D3(BJ) and 86.0 in r²SCAN-D4. As free-energy barriers, in ωB97M-V, 8 differences between them of over 0.2 eV (0.68 on average) were 29% off, and 100% had the right sign. So ωB97M-V missed our pass mark (tenfold, with differences under 50% off and 85% right in sign). No transition metal's rate was checked, nor the slowing at low pressure. These rates aren't in the simulation.", "Mo(PF3)6": {"fastest_at_400_°C": "Mo(PF3)6 → Mo(PF3)5 + PF3", "log10 of a ceiling on the calculated channels' forward rate per second at 200, 300 and 400 °C": {"ωB97M-V": [0.9, 4.5, 6.5], "PBE0-D3(BJ)": [0.1, 3.7, 6.2], "r²SCAN-D4": [0.7, 4.3, 6.5], "ωB97M(2)": [-0.1, 3.6, 6.1]}}, "SiH3N(CH3)2": {"fastest_at_400_°C": "SiH3N(CH3)2 → SiHN(CH3)2 + H2", "log10 of the calculated channels' forward rate per second at 200, 300 and 400 °C": {"ωB97M-V": [-14.8, -9.8, -6.3], "PBE0-D3(BJ)": [-13.4, -8.7, -5.3], "r²SCAN-D4": [-12.9, -8.3, -4.9], "ωB97M(2)": [-15.8, -10.6, -7.0], "CCSD(T)": [-15.0, -10.0, -6.5]}}}}, "simulated_growth": {"no_result": "Whether it grows is unknown, since a step or a species that a cycle may need has no value."}}